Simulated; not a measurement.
{"formula": "Tl3GeF7", "space_group": "Cm", "property": "band gap", "method": {"name": "HSE06, without phonons or spin–orbit coupling, but for the values that name the coupling", "program": "dft"}, "notes": ["HSE06's band edges were sought on its k-mesh, at points where the ground state's bands lie at or near their edges, and where its own levels pointed to a narrower gap. So a place that symmetry doesn't fix is usually taken from those bands, and is only rough.", "The change that spin–orbit coupling makes to the gap is from HSE06 made self-consistent with it.", "In our tests on five halides of Tl or Pb, HSE06's gap with the coupling was 0.4 to 1.0 eV narrower than the measured one.", "Coordinates of k are in the reciprocal axes of the conventional cell."], "caution": "The crystal's structure or ground state is in some doubt; see the notes after the results.", "values": {"band_gap_eV": 4.23, "gap_type": "indirect", "valence_top_at": "near k = (0, 0.44, 0)", "conduction_bottom_at": "near k = (1, 0, −0.33)", "least_direct_gap_eV": 4.76, "least_direct_gap_at": "near k = (0.92, 0.07, −0.25)", "band_gap_with_spin_orbit_eV": 4.1, "least_direct_gap_with_spin_orbit_eV": 4.62}, "structure": {"cell": {"a": 8.182, "b": 7.969, "c": 6.84, "beta": 117.88}, "sites": [["Tl", "2a", 0, 0, 0], ["Tl", "4b", -0.0006, 0.2529, 0.5354], ["Ge", "2a", 0.5028, 0, 0.0592], ["F", "2a", 0.0611, 0, 0.3725], ["F", "2a", 0.3708, 0, 0.2126], ["F", "2a", 0.6399, 0, 0.9182], ["F", "4b", 0.1475, 0.3384, 0.2468], ["F", "4b", 0.3533, 0.1606, 0.8799]], "relaxed_in": "r²SCAN+rVV10", "starting_structure": "a calculated one from the Alexandria database"}, "ground_state": {"method": "r²SCAN+rVV10", "program": "dft", "energy_above_hull_meV_per_atom": 36, "band_gap_eV": 3.6, "band_gap_with_spin_orbit_eV": 3.46, "magnetic_order": "none"}, "notes_on_the_results": {"notes": ["The remaining notes are on the crystal's structure and ground state.", "Another structure of this formula, one from the Materials Project in space group P4/mbm, lies 16 meV per atom below the crystal."], "on_the_method": {"known_error": "In our tests on ten ionic halides to which it gave 4 to 6 eV, HSE06 was 1.1 to 2.6 eV narrower than the measured band gap."}}, "run_times": {"this_property": ["HSE06 single point with band energies, 2 runs (11 atoms): 12 s (32 k-points, bands at 5 k-points) and 32 s (3×3×3 k-mesh, bands at 4 k-points) on 16 vCPUs.", "HSE06+SOC single point with band energies (11 atoms, 3×3×3 k-mesh, bands at 4 k-points): 60 s on 16 vCPUs (AMD EPYC).", "Together these used 28 vCPU-minutes."]}}